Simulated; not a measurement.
{"formula": "Ce3Au3Bi4", "space_group": "I-43d", "property": "a calculation that gave no result", "of": {"calculation": "the electrons' response", "settings": {"functional": "hse06"}}, "method": {"name": "the electrons' response in HSE06, for the crystal as relaxed in r²SCAN+rVV10", "program": "dft"}, "notes": ["The remaining notes are on the crystal's structure and ground state.", "r²SCAN leaves the 4f electron of trivalent Ce at the Fermi level, which can make an insulator a metal. A partly filled 4f shell has several states in r²SCAN, and a calculation can end in one that is up to 0.1 eV per atom above the lowest.", "The ground state leaves out spin–orbit coupling, which may narrow or close its gap.", "In our tests on intermetallic compounds and pnictides of trivalent Ce, HSE06 narrowed the gap in over a third, and widened it in most others. So the gap in r²SCAN+rVV10 can be too wide as well as too narrow.", "r²SCAN+rVV10 can choose the wrong magnetic order, or give one to a crystal that really has none."], "caution": "The crystal's structure or ground state is in some doubt; see the notes after the results.", "structure": {"cell": {"a": 10.264}, "sites": [["Ce", "12a", 0.375, 0, 0.25], ["Au", "12b", 0.875, 0, 0.25], ["Bi", "16c", 0.0882, 0.0882, 0.0882]], "relaxed_in": "r²SCAN+rVV10", "starting_structure": "a calculated one from the Materials Project"}, "ground_state": {"method": "r²SCAN+rVV10", "program": "dft", "energy_above_hull_meV_per_atom": 0, "magnetic_order": "antiferromagnetic", "kind_of_order_is_decided_in_this_method": false}, "notes_on_the_results": {"notes": ["The electrons did not reach self-consistency.", "The remaining notes are on the crystal's structure and ground state.", "The magnetic order is undecided, since the lowest states are too close to rank with confidence.", "The gap depends on the order: in r²SCAN+rVV10 and on the same k-points, another state, with a net moment of 1.0 μB per formula unit, has a gap that is 0.05 eV narrower.", "The magnetic order is in doubt, since the runs that ranked the orders may have filled the orbitals differently."]}, "run_times": {"this_calculation": ["HSE06 single point, with its SCF unconverged, 2 runs (20 atoms, 3×3×3 k-mesh, spin-polarised): 2.5 to 6.8 min each on 16 vCPUs."]}}